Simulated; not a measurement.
{"formula": "LaAg2BiO2S2", "space_group": "P4mm", "property": "Bader charges", "method": {"name": "r²SCAN, with Bader's analysis of the density", "program": "our DFT code", "known_error": "In our tests on over 100 crystals, our DFT code's and VASP's mean charges of an element differed by 0.01 e in the median, and by about 0.3 e at most, in perchlorates, where our DFT code's match a calculation with all the electrons."}, "notes": ["Sites are numbered by element in the order of the structure's list, and are given only where an element's atoms differ by 0.05 e or more.", "A Bader charge is not an oxidation state: in a salt it's usually smaller, and in an alloy it also counts how the atoms share the space.", "Our own script averages the atoms' charges, and gives any maximum of the density on a bond between two like atoms of a non-metal or metalloid to those atoms.", "The values leave out spin–orbit coupling.", "The remaining notes are on the crystal's structure and ground state.", "r²SCAN puts Cu's and Ag's filled d levels too high, so such a compound's gap is typically 0.6 to 1.1 eV too narrow, and can close.", "With spin–orbit coupling a gap in r²SCAN is usually too narrow, so it needn't be nearer the real one than the gap without."], "values": {"mean_charges_e": {"Ag": 0.32, "La": 2.07, "Bi": 1.85, "O": -1.29, "S": -1.0}, "charges_of_unlike_sites_e": {"S1": -0.9, "S2": -1.09}, "mean_basin_volumes_Å3": {"Ag": 17.9, "La": 19.0, "Bi": 19.3, "O": 12.7, "S": 23.7}}, "structure": {"cell": {"a": 4.009, "c": 9.15}, "sites": [["Ag", "2c", 0.5, 0, 0], ["La", "1a", 0, 0, 0.3606], ["Bi", "1b", 0.5, 0.5, 0.6311], ["O", "2c", 0.5, 0, 0.5055], ["S", "1a", 0, 0, 0.8138], ["S", "1b", 0.5, 0.5, 0.2036]], "relaxed_in": "r²SCAN", "starting_structure": "a calculated one from the Open Quantum Materials Database"}, "ground_state": {"method": "r²SCAN", "program": "our DFT code", "energy_above_hull_meV_per_atom": 48, "magnetic_order": "none"}, "run_times": {"this_property": ["Our DFT code, r²SCAN single point with Bader charges (8 atoms, 256 k-points): 15 s on 4 vCPUs (AMD EPYC)."]}}